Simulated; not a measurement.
{"formula": "CdSnAs2", "space_group": "I-42d", "property": "dilute substitutional solute", "of": {"solute": "Si"}, "method": {"name": "r²SCAN+rVV10 supercell, relaxed in a fixed cell and corrected for its strain", "program": "dft", "known_error": "In pure non-magnetic metals, plain r²SCAN missed 22 measured heats of solution by 0.13 eV on average and up to 0.5, 32 changes of volume by 0.6 Å³ and up to 3.8, with transition metals' the worst, and 18 bindings with a vacancy by 0.07 eV and up to 0.2, and all three heats at saturation were 0.3 to 0.7 eV too high; no compound was checked."}, "notes": ["One atom of Si took the place of one of Sn or As or Cd in a supercell of 48 atoms that repeats every 11.4 Å, and the atoms were relaxed in the fixed cell. Each of three unlike sites was calculated.", "The values leave out spin–orbit coupling."], "caution": "Some of these results are doubtful; see the notes after them.", "structure": {"cell": {"a": 6.116, "c": 11.964}, "sites": [["Cd", "4a", 0, 0, 0], ["Sn", "4b", 0, 0, 0.5], ["As", "8d", 0.2541, 0.25, 0.125]], "relaxed_in": "r²SCAN+rVV10", "starting_structure": "a calculated one from the Materials Project"}, "values": {"replaces": "Sn", "heat_of_solution_from_its_element_eV": -0.22, "chemical_potential_of_the_replaced_atom_for_that_heat_from_its_element_eV": -0.33, "heat_of_solution_at_saturation_eV": 0.14, "change_of_volume_Å3_per_solute_atom": -17.9}, "ground_state": {"method": "r²SCAN+rVV10", "program": "dft", "energy_above_hull_meV_per_atom": 0, "magnetic_order": "none"}, "notes_on_the_results": {"notes": ["Its heat of solution on Sn is −0.22 eV, counted from Si (space group Fd-3m), so dissolving it gives off heat. That is for the growth of the host that favours the solute most, with a chemical potential, counted from the element at 0 K, of −0.33 eV for Sn, in equilibrium with solid CdAs₂ from the Materials Project. The heat would be 1.20 eV on As and 1.44 eV on Cd, in the growth that favours each. So those differences needn't be site preferences. The Si prefers the site of Sn to that of As by 1.78 eV where the host is grown poorest in Sn, the site of Sn to that of As by 1.09 eV where it is poorest in As, and the site of Sn to that of Cd by 1.48 eV where it is poorest in Cd. At saturation the heat on Sn is 0.14 eV, with chemical potentials, counted from the elements at 0 K, of −0.31 eV for Si and −0.28 eV for Sn, in equilibrium with solid CdSiAs₂ from the Materials Project. The higher the heat at saturation, the less dissolves.", "With the Si on Sn, relaxing moves the nearest atoms: 4 As by 0.22 Å inwards. The Si stays on the site, and as nearest neighbours has 4 As at 2.39 Å. By the cell's stress and the host's bulk modulus, each atom of Si would shrink the crystal by 17.9 Å³, or 64% of a mean atom's volume. For the fixed cell's strain, 0.03 eV has been taken off its energy there. For a large misfit, larger cells changed the heats by up to 0.2 eV in our three tests, and may change them by more. This state has no moments, and no run started with one on the solute.", "On As the Si would change the volume by −2.7 Å³, and has 2 Cd at 2.55 Å and 2 Sn at 2.56 Å.", "With the Si on Cd, a check fails. It seems to shift the Fermi level of so small a supercell, which can make its energy far too high. That bears only on a much dearer site's figure.", "No site between the atoms was calculated. Each cell was relaxed again after the Si had been pushed 0.3 Å off its place, so that no symmetry could hold it. That gained no more than 0.02 eV. A lower form may still have been missed. Zero-point motion and the entropy of vibrations are left out.", "Only the neutral solute was calculated. The host's bands only touch or overlap slightly, so the real crystal may have a gap, and a charged solute may then cost less.", "The remaining notes are on the crystal's structure and ground state.", "The ground state's bands, in r²SCAN+rVV10, touch or overlap only slightly, and that functional can close a real gap."]}, "run_times": {"this_property": ["Choice of a supercell: 3 s on 16 vCPUs (AMD EPYC).", "r²SCAN+rVV10 single point (8 atoms, 720 k-points): 41 s on 16 vCPUs (AMD EPYC).", "r²SCAN+rVV10 single point, 5 runs: from 35 s (8 atoms, 720 k-points) to 3.8 min (48 atoms, 120 k-points) on 16 vCPUs (AMD EPYC), summing to 12 min.", "r²SCAN+rVV10 relaxation in a fixed cell, 9 runs (48 atoms, 12 k-points): from 42 s (4 steps) to 75 s (7 steps) on 16 vCPUs (AMD EPYC), summing to 8.6 min.", "Together these used 5.8 vCPU-hours.", "Its runs, timed or not, include those on the perfect crystal, but not any shared ones behind its elements' energies and its competing phases."]}}